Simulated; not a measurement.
{"formula": "Hf2ON2", "space_group": "P1", "property": "orbital make-up of the electronic states", "method": {"name": "r²SCAN, with Löwdin's projections of the states", "program": "our DFT code", "known_error": "In our tests on 61 crystals, our DFT code and VASP agreed within 0.05 eV on a centre and 1 point on a share nine times in ten, but another choice of orbitals often changes a share by 10 to 60% of itself, and typically moves a centre by 0.1 eV, or by 0.3 for an early metal's d and 0.7 for a metal's p."}, "notes": ["Our DFT code projects the states on free atoms' orbitals, made orthogonal by Löwdin's method, and our own script averages over energy, so counts and shares are approximate.", "A shell's centre is the mean energy of the middle 80% of its filled states, over all its element's atoms, and its marks are the means around their 10% and 90% points. Its count includes its share of the bonds, so a formally empty shell has one too.", "What a shell has below the lowest energy that is counted, as in the 2s bands of N, O and F, is left out, so its count can be short.", "Energies are from the valence-band top, and states are counted down to −12 eV. A shell may have gaps between its marks, so its centre is a mean and needn't be a level. Weight in a distant band can pull a mark far out, and the centre too.", "The shares of the highest filled and the lowest empty state are means over any states that are degenerate with them. Those within 0.3 eV can differ, since a flatter band nearby can outweigh that state.", "The rest of the states lies in shells that aren't named, such as most elements' outer s, or in no orbital, as between the atoms. Most metals' empty p shells aren't projected on, so their neighbours' counts and shares take in part of that weight.", "These states are calculated without spin–orbit coupling, which would split Hf 5d.", "The remaining notes are on the crystal's structure and ground state.", "The gap in r²SCAN is typically 20 to 30% too narrow, by our tests."], "structure": {"cell": {"a": 8.697, "b": 8.702, "c": 8.706, "alpha": 109.49, "beta": 109.45, "gamma": 109.38}, "sites": [["Hf", "1a", 0, 0, 0], ["Hf", "1a", 0.0023, 0.4956, 0.5112], ["Hf", "1a", 0.0322, 0.2481, 0.7207], ["Hf", "1a", 0.2203, 0.46, 0.1815], ["Hf", "1a", 0.243, 0.7064, 0.974], ["Hf", "1a", 0.2642, 0.2224, 0.4714], ["Hf", "1a", 0.2854, 0.9598, 0.7561], ["Hf", "1a", 0.4551, 0.1708, 0.2115], ["Hf", "1a", 0.4977, 0.4266, 0.938], ["Hf", "1a", 0.5023, 0.9247, 0.4422], ["Hf", "1a", 0.5427, 0.7409, 0.7184], ["Hf", "1a", 0.7158, 0.4583, 0.6854], ["Hf", "1a", 0.7402, 0.192, 0.9618], ["Hf", "1a", 0.7535, 0.7219, 0.4807], ["Hf", "1a", 0.7946, 0.9717, 0.2616], ["Hf", "1a", 0.9758, 0.6775, 0.2289], ["O", "1a", 0.0224, 0.9357, 0.2371], ["O", "1a", 0.2387, 0.1627, 0.6969], ["O", "1a", 0.2841, 0.6959, 0.73], ["O", "1a", 0.5255, 0.9452, 0.1945], ["O", "1a", 0.7107, 0.6779, 0.193], ["O", "1a", 0.721, 0.4366, 0.4241], ["O", "1a", 0.7698, 0.4561, 0.9414], ["O", "1a", 0.986, 0.4379, 0.2406], ["N", "1a", 0.0151, 0.2475, 0.4546], ["N", "1a", 0.0264, 0.7547, 0.5018], ["N", "1a", 0.2094, 0.9355, 0.9593], ["N", "1a", 0.2148, 0.7234, 0.2085], ["N", "1a", 0.2606, 0.2531, 0.2426], ["N", "1a", 0.3019, 0.4855, 0.9837], ["N", "1a", 0.4771, 0.4812, 0.7123], ["N", "1a", 0.4802, 0.6604, 0.4343], ["N", "1a", 0.4943, 0.1784, 0.4803], ["N", "1a", 0.5098, 0.9805, 0.6984], ["N", "1a", 0.5283, 0.2309, 0.0206], ["N", "1a", 0.7406, 0.972, 0.0077], ["N", "1a", 0.785, 0.981, 0.5118], ["N", "1a", 0.7986, 0.7427, 0.7401], ["N", "1a", 0.9754, 0.1991, 0.9232], ["N", "1a", 0.9797, 0.4746, 0.7436]], "relaxed_in": "r²SCAN", "starting_structure": "a calculated one from the Materials Project"}, "values": {"filled_shells": {"Hf 5d": {"electrons_per_atom": 1.9, "centre_eV": -3.43, "lower_mark_eV": -5.4, "upper_mark_eV": -1.3}, "O 2p": {"electrons_per_atom": 5.0, "centre_eV": -4.25, "lower_mark_eV": -5.6, "upper_mark_eV": -1.9}, "N 2p": {"electrons_per_atom": 4.2, "centre_eV": -2.27, "lower_mark_eV": -4.3, "upper_mark_eV": -0.7}}, "shares_within_0.3_eV_of_the_valence_band_top_percent": {"N 2p": 82, "Hf 5d": 9, "O 2p": 4, "the rest": 5}, "shares_within_0.3_eV_of_the_conduction_band_bottom_percent": {"Hf 5d": 89, "N 2p": 6, "O 2p": 2, "the rest": 2}, "shares_of_the_highest_filled_state_percent": {"N 2p": 84, "Hf 5d": 8, "O 2p": 3, "the rest": 5}, "shares_of_the_lowest_empty_state_percent": {"Hf 5d": 92, "N 2p": 5, "O 2p": 2, "the rest": 2}}, "ground_state": {"method": "r²SCAN", "program": "our DFT code", "energy_above_hull_meV_per_atom": 1, "magnetic_order": "none"}, "run_times": {"this_property": ["Our DFT code, r²SCAN single point with density of states (40 atoms, 4×4×4 k-mesh, 8×8×8 k-mesh for the density of states): 14 min on 16 vCPUs (AMD EPYC)."]}}